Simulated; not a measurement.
{"formula": "BaSr3Ti4O12", "space_group": "I4mm", "property": "phonon spectrum", "method": {"name": "harmonic phonons by finite displacements in r²SCAN", "program": "Our DFT code for the forces and phonopy 4.13 for the interpolation, with our own scripts for the force constants and sums", "known_error": "In our tests of r²SCAN, 11 of 136 crystals with a measured structure had an imaginary mode, and in 7 crystals whose lowest mode was at 20i to 73i cm⁻¹, VASP's lay within 9 cm⁻¹ of it."}, "notes": ["The force constants are from frozen waves at 4 distinct wavevectors, on a superlattice that is at least 13 Å across.", "The LO–TO splitting is from Born charges and ε∞ found by perturbation theory in our DFT code with r²SCAN.", "The zone's boundary is listed only where a wave doubles the cell.", "The dispersion's lines are in the reciprocal axes of the conventional cell, and run from Γ up to the wave that doubles the primitive cell. A point with * is interpolated, which is least sure for the lowest branches, and can make a real mode imaginary. At ζ = 0 the longitudinal modes have their shift for that direction.", "A negative frequency is an imaginary one.", "Wavevectors q are in the reciprocal axes of the conventional cell.", "The remaining notes are on the crystal's structure and ground state.", "The gap in r²SCAN is typically 20 to 30% too narrow, by our tests."], "caution": "Some of these results are doubtful; see the notes after them.", "values": {"has_imaginary_modes": true, "most_imaginary_frequency_cm-1": -67, "most_imaginary_at": "Γ", "highest_frequency_cm-1": 822, "optical_frequencies_at_gamma_cm-1": [-67, -67, 56, 80, 103, 106, 106, 106, 108, 110, 112, 112, 119, 119, 140, 143, 150, 162, 162, 204, 250, 259, 259, 262, 263, 263, 272, 283, 283, 290, 324, 328, 328, 346, 349, 349, 405, 405, 414, 436, 465, 466, 471, 471, 471, 472, 479, 480, 481, 517, 517, 544, 560, 560, 783, 792, 792], "frequencies_at_zone_boundary_cm-1": {"q = (1/2, 0, 1/2)": [61, 64, 86, 90, 106, 108, 115, 120, 121, 121, 124, 126, 126, 132, 162, 166, 176, 188, 191, 194, 200, 202, 217, 224, 226, 238, 248, 262, 285, 288, 303, 308, 311, 314, 340, 344, 351, 357, 386, 386, 392, 400, 410, 412, 472, 473, 482, 485, 486, 491, 499, 504, 532, 537, 543, 551, 773, 777, 793, 795], "q = (0, 0, 1)": [75, 75, 77, 84, 84, 86, 104, 105, 108, 108, 110, 113, 113, 134, 138, 138, 158, 158, 163, 165, 165, 179, 190, 190, 209, 258, 261, 261, 265, 281, 298, 308, 312, 326, 326, 327, 332, 335, 335, 339, 423, 423, 438, 438, 445, 448, 475, 485, 485, 488, 515, 515, 522, 543, 543, 556, 730, 730, 766, 822], "q = (1/2, 1/2, 0)": [91, 92, 95, 98, 105, 108, 110, 116, 120, 121, 123, 131, 155, 165, 171, 186, 189, 192, 198, 198, 199, 200, 230, 243, 248, 260, 275, 277, 286, 296, 300, 306, 315, 316, 329, 334, 345, 348, 351, 358, 402, 406, 407, 413, 455, 456, 466, 479, 496, 496, 500, 512, 517, 518, 564, 565, 764, 766, 801, 803]}, "dispersion_cm-1": {"(ζ, 0, 0)": {"ζ = 0": [-67, 0, 0, 0, 56, 80, 103, 106, 106, 106, 108, 110, 112, 112, 118, 119, 140, 143, 150, 162, 162, 204, 250, 258, 259, 262, 262, 263, 272, 283, 283, 290, 324, 328, 328, 346, 349, 349, 405, 405, 414, 436, 465, 465, 466, 471, 471, 472, 472, 479, 480, 481, 517, 544, 560, 560, 744, 783, 792, 792], "ζ = 1/2*": [49, 77, 82, 97, 106, 107, 109, 113, 114, 117, 120, 123, 124, 128, 128, 161, 161, 183, 184, 186, 190, 204, 219, 243, 246, 260, 263, 271, 276, 290, 292, 296, 298, 300, 331, 332, 346, 356, 356, 393, 399, 410, 419, 451, 451, 463, 466, 470, 488, 498, 500, 503, 521, 532, 559, 560, 760, 760, 779, 814], "ζ = 1": [75, 75, 77, 84, 84, 86, 104, 105, 108, 108, 110, 113, 113, 134, 138, 138, 158, 158, 163, 165, 165, 179, 190, 190, 209, 258, 261, 261, 265, 281, 298, 308, 312, 326, 326, 327, 332, 335, 335, 339, 423, 423, 438, 438, 445, 448, 475, 485, 485, 488, 515, 515, 522, 543, 543, 556, 730, 730, 766, 822]}, "(ζ, ζ, 0)": {"ζ = 0": [-67, 0, 0, 0, 56, 80, 103, 106, 106, 106, 108, 110, 112, 112, 118, 119, 140, 143, 150, 162, 162, 204, 250, 258, 259, 262, 262, 263, 272, 283, 283, 290, 324, 328, 328, 346, 349, 349, 405, 405, 414, 436, 465, 465, 466, 471, 471, 472, 472, 479, 480, 481, 517, 544, 560, 560, 744, 783, 792, 792], "ζ = 1/4*": [58, 66, 91, 103, 104, 104, 108, 109, 112, 113, 115, 118, 122, 139, 157, 160, 168, 175, 177, 182, 199, 203, 231, 231, 239, 241, 258, 259, 267, 274, 283, 300, 312, 325, 336, 338, 349, 353, 403, 403, 423, 426, 437, 445, 446, 458, 465, 467, 477, 491, 493, 498, 514, 537, 563, 563, 752, 777, 797, 797], "ζ = 1/2": [91, 92, 95, 98, 105, 108, 110, 116, 120, 121, 123, 131, 155, 165, 171, 186, 189, 192, 198, 198, 199, 200, 230, 243, 248, 260, 275, 277, 286, 296, 300, 306, 315, 316, 329, 334, 345, 348, 351, 358, 402, 406, 407, 413, 455, 456, 466, 479, 496, 496, 500, 512, 517, 518, 564, 565, 764, 766, 801, 803]}, "(0, 0, ζ)": {"ζ = 0": [-67, -67, 0, 0, 0, 56, 80, 103, 106, 106, 106, 110, 112, 112, 113, 119, 119, 140, 143, 162, 162, 173, 204, 259, 259, 262, 263, 263, 271, 283, 283, 290, 324, 328, 328, 346, 349, 349, 405, 405, 414, 436, 465, 466, 470, 471, 471, 471, 472, 479, 480, 481, 517, 517, 560, 560, 764, 783, 792, 792], "ζ = 1/2*": [36, 36, 82, 98, 102, 102, 105, 107, 108, 108, 109, 120, 123, 123, 126, 129, 129, 158, 158, 182, 182, 182, 204, 213, 225, 225, 249, 270, 276, 279, 288, 294, 294, 298, 338, 338, 361, 361, 389, 389, 405, 408, 456, 458, 460, 460, 461, 471, 492, 504, 504, 519, 520, 528, 541, 541, 767, 767, 783, 809], "ζ = 1": [75, 75, 77, 84, 84, 86, 104, 105, 108, 108, 110, 113, 113, 134, 138, 138, 158, 158, 163, 165, 165, 179, 190, 190, 209, 258, 261, 261, 265, 281, 298, 308, 312, 326, 326, 327, 332, 335, 335, 339, 423, 423, 438, 438, 445, 448, 475, 485, 485, 488, 515, 515, 522, 543, 543, 556, 730, 730, 766, 822]}}, "density_of_states": {"bin_width_cm-1": 50, "percent_of_modes": [0, 6, 18, 10, 9, 9, 9, 7, 5, 11, 7, 2, 0, 0, 0, 5, 1], "percent_imaginary": 0.1}, "mean_frequency_cm-1": null, "zero_point_energy_meV_per_atom": null, "vibrational_entropy_J_per_K_mol_atoms": null, "isochoric_heat_capacity_J_per_K_mol_atoms": null}, "structure": {"cell": {"a": 7.844, "c": 7.927}, "sites": [["Ba", "2a", 0, 0, 0.0004], ["Sr", "2a", 0, 0, 0.4955], ["Sr", "4b", 0, 0.5, 0.4962], ["Ti", "8c", 0.2497, 0.2497, 0.744], ["O", "8c", 0.2472, 0.2472, 0.5089], ["O", "8d", 0.2512, 0, 0.2589], ["O", "8d", 0.2527, 0, 0.7565]], "relaxed_in": "r²SCAN", "starting_structure": "an ordered model of a disordered alloy, made by putting other elements into a structure from the Materials Project or the Crystallography Open Database and relaxing it with the learned potential PET-OMat"}, "ground_state": {"method": "r²SCAN", "program": "our DFT code", "energy_above_hull_meV_per_atom": 5, "magnetic_order": "none"}, "notes_on_the_results": {"notes": ["There are imaginary modes at 1 of the 4 wavevectors that were calculated. The lowest calculated mode is 67i cm⁻¹ at Γ. It has 62% of its kinetic energy on O and 33% on Ti, and moves the atoms mostly perpendicular to c. O moves furthest. So the crystal would distort at 0 K, unless zero-point motion prevents it. Heat can make such a structure stable, which harmonic phonons can't show.", "The optical frequencies at Γ are without the shift of the longitudinal modes, which takes none above the highest.", "The sums over the modes don't count as values, since they need every mode to be real. With every imaginary mode taken as a real one of the same size, the sums over the zone give a mean frequency of 319 cm⁻¹, a zero-point energy of 59.2 meV per atom, and at 298 K an entropy of 21.9 and a heat capacity of 20.0 J/(K·mol of atoms). The lowest gap in the spectrum runs from 565 to 730 cm⁻¹."]}, "run_times": {"this_property": ["Our DFT code, r²SCAN single point (20 atoms, 128 k-points): 32 s on 4 vCPUs (AMD EPYC).", "Our DFT code, r²SCAN single point, 85 runs: from 14 s (20 atoms, 128 k-points) to 45 s (40 atoms, 4×4×4 k-mesh) on 16 vCPUs (AMD EPYC), summing to 44 min.", "Our DFT code, r²SCAN DFPT permittivity and Born charges with their ground state (20 atoms, 4×4×4 k-mesh, further k-points of its own for the field's response): 15 s on 16 vCPUs (AMD EPYC).", "phonopy, phonon spectrum and thermal properties from given force constants (20 atoms): 3 s on 4 vCPUs (AMD EPYC).", "phonopy, phonon density of states from given force constants (20 atoms): 2 s on 4 vCPUs (Intel Xeon).", "phonopy, phonon dispersion from given force constants (20 atoms): 2 s on 4 vCPUs (Intel Xeon).", "Together these used 12 vCPU-hours."]}}